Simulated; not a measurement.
{"formula": "BiSnBS4", "space_group": "P2_1", "property": "surface energy and band edges", "of": {"face": "(0 0 1)", "termination": "Bi, with S at 0.13 Å beneath it as cut"}, "method": {"name": "r²SCAN+rVV10 on a slab, with HSE06 for the band edges that are marked so", "program": "dft", "known_error": "In our tests on ten faces, ionisation energies were on average 0.4 eV off in HSE06 and 0.8 in r²SCAN, and up to 1.1 and 1.7 too low (MgO), and seven faces' affinities 0.3 and 0.4 eV off on average, and up to 0.9 and 1.2; the surface energy is untested."}, "notes": ["Layers, chains or molecules can stay where the learned potential left them, with forces under the limit, so the outer atoms' moves are unsure.", "The cut breaks no bond between nearest neighbours.", "The slab is bare and stoichiometric. A learned potential (PET-OMat) chose its cut and starting positions, from which r²SCAN+rVV10 relaxed it, with its middle held. A reconstruction may have been missed.", "The remaining notes are on the crystal's structure and ground state.", "Without spin–orbit coupling, the gap in r²SCAN+rVV10 of a compound of Pb, Bi or Po can be far wider than the real one, as it is in PbTe and Bi₂Te₃.", "With spin–orbit coupling a gap in r²SCAN+rVV10 is usually too narrow, so it needn't be nearer the real one than the gap without."], "values": {"surface_energy_J_per_m2": 0.24, "ionisation_energy_eV": 5.0, "electron_affinity_eV": 3.34, "ionisation_energy_hse06_eV": 5.2, "electron_affinity_hse06_eV": 3.15, "gap_at_face_eV": 1.66, "tensile_surface_stress_averaged_over_directions_N_per_m": 0.0, "outer_atoms_move_out_from_slab_middle_A": {"Bi": -0.07}}, "structure": {"cell": {"a": 5.979, "b": 6.267, "c": 9.124, "beta": 107.63}, "sites": [["Bi", "2a", 0.1919, 0, 0.355], ["Sn", "2a", 0.2301, 0.0724, 0.9426], ["B", "2a", 0.3468, 0.4963, 0.3032], ["S", "2a", 0.0651, 0.4929, 0.3398], ["S", "2a", 0.0967, 0.4801, 0.9218], ["S", "2a", 0.4931, 0.251, 0.2826], ["S", "2a", 0.5035, 0.7403, 0.2988]], "relaxed_in": "r²SCAN+rVV10", "starting_structure": "a guess, made by putting other elements into another crystal's structure, and relaxing or resizing it with learned potentials", "slab": {"atoms": 42, "thickness_A": 26.1, "surface_cell": {"a": 5.98, "b": 6.27, "gamma": 90.0}}}, "ground_state": {"method": "r²SCAN+rVV10", "program": "dft", "energy_above_hull_meV_per_atom": 0, "magnetic_order": "none"}, "notes_on_the_results": {"notes": ["The values leave out spin–orbit coupling, which takes the crystal's gap from 1.66 to 1.48 eV, and can move both band edges."]}, "run_times": {"this_property": ["The learned potential PET-OMat, first guess at the structure, which DFT may not use (14 atoms): 12 s on 4 vCPUs (AMD EPYC).", "The learned potential PET-OMat, screening and relaxations of candidate slabs, 3 runs (at most 128 atoms): from 39 s (1 face) to 5.2 min (13 faces) on 16 vCPUs, summing to 6.8 min.", "r²SCAN+rVV10 relaxation in a fixed cell, 6 runs (cell with vacuum): from 19 s to 28 s (both of those: 28 atoms, 6 k-points, 6 steps) on 16 vCPUs (AMD EPYC), summing to 2.5 min.", "r²SCAN+rVV10 single point, 6 runs (cell with vacuum): from 14 s (28 atoms, 12 k-points) to 24 s (42 atoms, 16 k-points) on 16 vCPUs (AMD EPYC), summing to 1.9 min.", "r²SCAN+rVV10 single point, 6 runs: from 15 s (14 atoms, 48 k-points) to 21 s (28 atoms, 4 k-points, cell with vacuum) on 4 vCPUs (AMD EPYC), summing to 1.8 min.", "r²SCAN+rVV10 single point with band energies, 3 runs (42 atoms, cell with vacuum): from 34 s (12 k-points, bands at 14 k-points) to 57 s (16 k-points, bands at 22 k-points) on 16 vCPUs (AMD EPYC), summing to 2.2 min.", "r²SCAN+rVV10 single point with band energies, 2 runs (14 atoms, bands at 1 k-point): 11 s (24 k-points) and 12 s (30 k-points) on 4 vCPUs (AMD EPYC).", "HSE06 single point with band energies (14 atoms, 30 k-points, bands at 5 k-points): 21 s on 16 vCPUs (AMD EPYC).", "HSE06 single point, 3 runs (28 atoms, cell with vacuum): from 30 s (4 k-points) to 35 s (6 k-points) on 16 vCPUs (AMD EPYC), summing to 99 s.", "Together these used 4.3 vCPU-hours.", "These runs were for 3 cuts of its faces together."]}}